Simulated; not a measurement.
{"material": "monolayer MoSe₂ on Sb(01-12)", "family": "contacts to monolayer semiconductors", "design": {"channel": "MoSe2", "contact": "Sb", "face": "(01-12)"}, "system": "monolayer MoSe₂ on Sb(01-12)", "channel": "MoSe₂", "contact": "Sb", "contact_structure": "arsenic type", "contact_face": "(01-12)", "method": "One unstrained sheet on a slab of the contact, relaxed in r²SCAN+rVV10 by our DFT code, with 0.1 eV of Gaussian smearing, from a structure that the learned potential PET-MAD had chosen and relaxed. The free sheet's HSE06 band edges, with spin–orbit shifts from r²SCAN in VASP, are placed by the electrostatic potential at the sheet's innermost atoms. The values are the cells' weighted mean.", "check_against_measurements": {"summary": "Against published spectra of 18 monolayers on clean conductors (such as those of Bruix et al.), hole barriers were 0.20 eV off (root mean square, and 0.64 at worst), and the change from one channel to another 0.13 eV off, while three monolayer transistors' electron barriers (Xing et al. and Liu et al.) were 0.16 to 0.63 eV under the calculated ones. The change from one contact to another is much less sure: in those spectra it was 0.23 eV off, no better than predicting no change (0.20), and in devices, mostly of thicker flakes that were calculated as one sheet, it was 0.34 eV off against 0.42, a gain that rests on one laboratory's series, with only 5 of 14 large calculated changes measured at half their size or more. One more measured contact gave no result, as its relaxation didn't settle. A later comparison, with one spectrum each of MoSSe, WSSe, PtTe₂, phosphorene, arsenene and PbI₂ (such as that of Sakano et al.), was worse: their hole barriers were 0.38 eV off (0.73 for phosphorene), and a change of channel 0.41 eV, against 0.73 for predicting none. Beyond those, only the dichalcogenides of Mo and W, PtSe₂, InSe and GaSe were compared. The other properties, the metallic compounds and most of the other contacts weren't.", "properties": {"electron barrier": {"bar": "missed, with an error of 0.23 eV in a change of contact in spectra, against 0.20 for predicting no change, though it met the bar in devices and, over all the spectra, for a change of channel", "least_change_taken_as_resolved": "0.45 eV"}, "hole barrier": {"bar": "missed, with an error of 0.23 eV in a change of contact in spectra, against 0.20 for predicting no change, though it met the bar in devices and, over all the spectra, for a change of channel", "least_change_taken_as_resolved": "0.45 eV"}}, "failed": {"a barrier's change between two contacts, against spectra": "an error in a change of 0.23 eV, against a bar of 0.40 and 0.20 for predicting no change, though it beat that against devices"}}, "limits": "This is an ideal, clean and static contact to an undoped sheet, unlike a metal that is evaporated straight onto one. The free sheet's edges are moved rigidly, which leaves out the contact's screening of the gap and the mixing of their states. Barriers read from transistors can be far lower. Only pure Fe, Co and Ni have spin, and no charge density wave is looked for. The sheet can shift one thin slab's work function by up to about 0.3 eV.", "definitions": "The electron barrier is the sheet's conduction edge less the Fermi level, and the hole barrier the Fermi level less its valence edge. The spacing is between the two facing planes of atoms. The work of separation parts the two without letting either relax.", "free_sheet": {"structure": "2H", "lattice_A": [3.304, 3.304], "ionisation_energy_eV": 5.622, "electron_affinity_eV": 3.817}, "values": {"electron_barrier_eV": 0.533, "hole_barrier_eV": 1.272, "work_function_of_slab_underside_eV": 4.202, "vacuum_level_change_on_adding_sheet_eV": 0.153, "rigid_work_of_separation_J_per_m2": 0.356, "spacing_between_outer_planes_A": 3.432}, "cells": [{"contact_thickness": "8 planes", "contact_strains": [0.0099, 0.0024], "area_A2": 198.49, "weight": 0.5, "values": {"electron_barrier_eV": 0.371, "hole_barrier_eV": 1.435, "work_function_of_slab_underside_eV": 4.066, "vacuum_level_change_on_adding_sheet_eV": 0.125, "rigid_work_of_separation_J_per_m2": 0.338, "spacing_between_outer_planes_A": 3.419}, "largest_force_eV_per_A": 0.014, "structure_from_learned_potential": {"cell_A": [[-1.652, 8.583, 0.0], [-21.474, -8.583, 0.0], [0.0, 0.0, 30.053]], "symbols": ["Mo", "Se", "Se", "Mo", "Se", "Se", "Mo", "Se", "Se", "Mo", "Se", "Se", "Mo", "Se", "Se", "Mo", "Se", "Se", "Mo", "Se", "Se", "Mo", "Se", "Se", "Mo", "Se", "Se", "Mo", "Se", "Se", "Mo", "Se", "Se", "Mo", "Se", "Se", "Mo", "Se", "Se", "Mo", "Se", "Se", "Mo", "Se", "Se", "Mo", "Se", "Se", "Mo", "Se", "Se", "Mo", "Se", "Se", "Mo", "Se", "Se", "Mo", "Se", "Se", "Mo", "Se", "Se", "Sb", "Sb", "Sb", "Sb", "Sb", "Sb", "Sb", "Sb", "Sb", "Sb", "Sb", "Sb", "Sb", "Sb", "Sb", "Sb", "Sb", "Sb", "Sb", "Sb", "Sb", "Sb", "Sb", "Sb", "Sb", "Sb", "Sb", "Sb", "Sb", "Sb", "Sb", "Sb", "Sb", "Sb", "Sb", "Sb", "Sb", "Sb", "Sb", "Sb", "Sb", "Sb", "Sb", "Sb", "Sb", "Sb", "Sb", "Sb", "Sb", "Sb", "Sb", "Sb", "Sb", "Sb", "Sb", "Sb", "Sb", "Sb", "Sb", "Sb", "Sb", "Sb", "Sb", "Sb", "Sb", "Sb", "Sb", "Sb", "Sb", "Sb", "Sb", "Sb", "Sb", "Sb", "Sb", "Sb", "Sb", "Sb", "Sb", "Sb"], "positions_A": [[-22.55, -6.537, 21.393], [-22.537, -4.625, 23.045], [-22.563, -4.632, 19.736], [-24.2, -3.675, 21.4], [-24.196, -1.765, 23.053], [-24.202, -1.769, 19.742], [-19.25, -6.529, 21.356], [-19.226, -4.62, 23.006], [-19.271, -4.625, 19.694], [-20.9, -3.671, 21.371], [-20.88, -1.76, 23.022], [-20.924, -1.768, 19.711], [-22.551, -0.809, 21.386], [-22.534, 1.101, 23.037], [-22.565, 1.094, 19.724], [-17.598, -3.669, 21.322], [-17.576, -1.762, 22.974], [-17.615, -1.765, 19.66], [-19.248, -0.813, 21.339], [-19.226, 1.1, 22.987], [-19.274, 1.093, 19.681], [-14.288, -3.682, 21.286], [-14.284, -1.772, 22.938], [-14.295, -1.77, 19.636], [-15.946, -0.812, 21.295], [-15.931, 1.093, 22.949], [-15.954, 1.094, 19.635], [-17.594, 2.048, 21.306], [-17.58, 3.956, 22.957], [-17.615, 3.955, 19.65], [-10.983, -3.683, 21.29], [-10.994, -1.782, 22.95], [-10.965, -1.775, 19.636], [-12.631, -0.822, 21.282], [-12.642, 1.081, 22.94], [-12.625, 1.089, 19.633], [-14.289, 2.042, 21.282], [-14.289, 3.946, 22.94], [-14.283, 3.95, 19.628], [-9.328, -0.827, 21.313], [-9.348, 1.076, 22.974], [-9.302, 1.082, 19.661], [-10.978, 2.034, 21.299], [-10.998, 3.938, 22.958], [-10.959, 3.95, 19.654], [-6.023, -0.824, 21.366], [-6.044, 1.083, 23.023], [-6.0, 1.087, 19.714], [-7.676, 2.036, 21.346], [-7.698, 3.938, 23.008], [-7.651, 3.944, 19.695], [-9.324, 4.896, 21.33], [-9.35, 6.799, 22.991], [-9.299, 6.809, 19.683], [-2.725, -0.818, 21.397], [-2.727, 1.092, 23.052], [-2.721, 1.085, 19.74], [-4.373, 2.042, 21.389], [-4.384, 3.948, 23.047], [-4.361, 3.952, 19.736], [-6.026, 4.898, 21.378], [-6.041, 6.805, 23.038], [-6.009, 6.806, 19.728], [0.182, 0.02, 16.148], [-4.278, -0.813, 16.147], [-8.744, -1.683, 16.143], [-13.197, -2.541, 16.144], [-17.654, -3.408, 16.145], [-0.631, 4.333, 16.144], [-5.114, 3.458, 16.145], [-9.57, 2.614, 16.146], [-14.025, 1.75, 16.143], [-18.471, 0.894, 16.144], [-14.686, -5.054, 16.143], [-19.144, -5.92, 16.142], [-2.126, 1.822, 16.144], [-6.608, 0.95, 16.143], [-11.057, 0.1, 16.146], [-15.515, -0.763, 16.139], [-19.965, -1.617, 16.142], [-2.964, 6.093, 16.144], [-7.422, 5.257, 16.146], [-11.889, 4.389, 16.139], [-3.273, 6.046, 13.284], [-7.733, 5.188, 13.284], [-12.193, 4.329, 13.284], [-15.001, -5.112, 13.284], [-19.461, -5.97, 13.284], [-2.447, 1.754, 13.284], [-6.907, 0.896, 13.284], [-11.367, 0.038, 13.284], [-15.827, -0.821, 13.284], [-20.287, -1.679, 13.284], [-18.158, 0.956, 13.278], [-22.618, 0.098, 13.278], [-3.953, -0.761, 13.278], [-8.413, -1.619, 13.278], [-12.873, -2.477, 13.278], [-17.333, -3.336, 13.278], [-21.793, -4.194, 13.278], [-4.779, 3.531, 13.278], [-9.239, 2.673, 13.278], [-13.699, 1.814, 13.278], [-4.894, 3.509, 9.856], [-9.354, 2.65, 9.856], [-13.814, 1.792, 9.856], [-18.274, 0.934, 9.856], [-22.734, 0.075, 9.856], [-4.068, -0.783, 9.856], [-8.528, -1.641, 9.856], [-12.988, -2.5, 9.856], [-17.448, -3.358, 9.856], [-21.908, -4.216, 9.856], [-19.78, -1.581, 9.854], [-2.766, 6.144, 9.854], [-7.226, 5.285, 9.854], [-11.686, 4.427, 9.854], [-14.494, -5.015, 9.854], [-18.954, -5.873, 9.854], [-1.94, 1.852, 9.854], [-6.4, 0.994, 9.854], [-10.86, 0.135, 9.854], [-15.32, -0.723, 9.854], [-6.515, 0.972, 7.009], [-10.975, 0.113, 7.009], [-15.435, -0.745, 7.009], [-19.895, -1.604, 7.009], [-2.881, 6.121, 7.009], [-7.341, 5.263, 7.009], [-11.801, 4.405, 7.009], [-14.609, -5.037, 7.009], [-19.069, -5.895, 7.009], [-2.055, 1.83, 7.009], [-21.401, -4.119, 7.0], [-4.387, 3.606, 7.0], [-8.847, 2.748, 7.0], [-13.307, 1.89, 7.0], [-17.767, 1.031, 7.0], [-22.226, 0.173, 7.0], [-3.561, -0.685, 7.0], [-8.021, -1.544, 7.0], [-12.481, -2.402, 7.0], [-16.941, -3.26, 7.0]]}, "structure_after_dft": {"cell_A": [[-1.652, 8.583, 0.0], [-21.474, -8.583, 0.0], [0.0, 0.0, 30.053]], "symbols": ["Mo", "Se", "Se", "Mo", "Se", "Se", "Mo", "Se", "Se", "Mo", "Se", "Se", "Mo", "Se", "Se", "Mo", "Se", "Se", "Mo", "Se", "Se", "Mo", "Se", "Se", "Mo", "Se", "Se", "Mo", "Se", "Se", "Mo", "Se", "Se", "Mo", "Se", "Se", "Mo", "Se", "Se", "Mo", "Se", "Se", "Mo", "Se", "Se", "Mo", "Se", "Se", "Mo", "Se", "Se", "Mo", "Se", "Se", "Mo", "Se", "Se", "Mo", "Se", "Se", "Mo", "Se", "Se", "Sb", "Sb", "Sb", "Sb", "Sb", "Sb", "Sb", "Sb", "Sb", "Sb", "Sb", "Sb", "Sb", "Sb", "Sb", "Sb", "Sb", "Sb", "Sb", "Sb", "Sb", "Sb", "Sb", "Sb", "Sb", "Sb", "Sb", "Sb", "Sb", "Sb", "Sb", "Sb", "Sb", "Sb", "Sb", "Sb", "Sb", "Sb", "Sb", "Sb", "Sb", "Sb", "Sb", "Sb", "Sb", "Sb", "Sb", "Sb", "Sb", "Sb", "Sb", "Sb", "Sb", "Sb", "Sb", "Sb", "Sb", "Sb", "Sb", "Sb", "Sb", "Sb", "Sb", "Sb", "Sb", "Sb", "Sb", "Sb", "Sb", "Sb", "Sb", "Sb", "Sb", "Sb", "Sb", "Sb", "Sb", "Sb", "Sb", "Sb"], "positions_A": [[-22.549, -6.536, 21.407], [-22.53, -4.621, 23.06], [-22.565, -4.633, 19.755], [-24.195, -3.669, 21.417], [-24.189, -1.754, 23.061], [-24.199, -1.77, 19.742], [-19.247, -6.522, 21.37], [-19.214, -4.605, 23.009], [-19.275, -4.626, 19.688], [-20.897, -3.667, 21.376], [-20.874, -1.754, 23.024], [-20.923, -1.767, 19.702], [-22.545, -0.804, 21.386], [-22.528, 1.104, 23.048], [-22.563, 1.107, 19.732], [-17.592, -3.664, 21.308], [-17.569, -1.758, 22.966], [-17.618, -1.756, 19.646], [-19.248, -0.808, 21.336], [-19.215, 1.105, 22.99], [-19.284, 1.099, 19.686], [-14.287, -3.677, 21.261], [-14.278, -1.771, 22.923], [-14.302, -1.761, 19.616], [-15.942, -0.807, 21.286], [-15.922, 1.102, 22.933], [-15.959, 1.094, 19.612], [-17.593, 2.053, 21.295], [-17.571, 3.964, 22.942], [-17.616, 3.954, 19.622], [-10.98, -3.683, 21.267], [-10.995, -1.782, 22.93], [-10.963, -1.772, 19.609], [-12.63, -0.82, 21.262], [-12.638, 1.085, 22.918], [-12.617, 1.087, 19.602], [-14.283, 2.044, 21.255], [-14.287, 3.947, 22.914], [-14.282, 3.953, 19.595], [-9.323, -0.83, 21.297], [-9.351, 1.074, 22.958], [-9.294, 1.078, 19.642], [-10.974, 2.036, 21.276], [-11.0, 3.938, 22.941], [-10.956, 3.955, 19.63], [-6.017, -0.822, 21.365], [-6.045, 1.085, 23.021], [-5.994, 1.088, 19.706], [-7.673, 2.034, 21.335], [-7.704, 3.934, 23.004], [-7.644, 3.947, 19.682], [-9.321, 4.897, 21.318], [-9.351, 6.798, 22.983], [-9.284, 6.81, 19.672], [-2.722, -0.818, 21.4], [-2.729, 1.09, 23.059], [-2.717, 1.089, 19.736], [-4.369, 2.045, 21.391], [-4.383, 3.948, 23.058], [-4.351, 3.958, 19.746], [-6.024, 4.895, 21.384], [-6.039, 6.804, 23.043], [-6.003, 6.8, 19.732], [0.181, 0.013, 16.26], [-4.278, -0.8, 16.256], [-8.759, -1.673, 16.252], [-13.188, -2.545, 16.253], [-17.651, -3.417, 16.263], [-0.624, 4.336, 16.248], [-5.122, 3.464, 16.253], [-9.57, 2.625, 16.259], [-14.029, 1.753, 16.258], [-18.457, 0.886, 16.247], [-14.642, -5.041, 16.029], [-19.089, -5.918, 16.033], [-2.075, 1.828, 16.035], [-6.568, 0.963, 16.03], [-11.018, 0.122, 16.033], [-15.462, -0.757, 16.028], [-19.913, -1.614, 16.031], [-2.918, 6.1, 16.033], [-7.377, 5.274, 16.036], [-11.848, 4.401, 16.026], [-3.273, 6.046, 13.164], [-7.733, 5.188, 13.164], [-12.193, 4.329, 13.164], [-15.001, -5.112, 13.164], [-19.461, -5.97, 13.164], [-2.447, 1.754, 13.164], [-6.907, 0.896, 13.164], [-11.367, 0.038, 13.164], [-15.827, -0.821, 13.164], [-20.287, -1.679, 13.164], [-18.158, 0.956, 13.365], [-22.618, 0.098, 13.365], [-3.953, -0.761, 13.365], [-8.413, -1.619, 13.365], [-12.873, -2.477, 13.365], [-17.333, -3.336, 13.365], [-21.793, -4.194, 13.365], [-4.779, 3.531, 13.365], [-9.239, 2.673, 13.365], [-13.699, 1.814, 13.365], [-4.894, 3.509, 10.02], [-9.354, 2.65, 10.02], [-13.814, 1.792, 10.02], [-18.274, 0.934, 10.02], [-22.734, 0.075, 10.02], [-4.068, -0.783, 10.02], [-8.528, -1.641, 10.02], [-12.988, -2.5, 10.02], [-17.448, -3.358, 10.02], [-21.908, -4.216, 10.02], [-19.78, -1.581, 9.79], [-2.766, 6.144, 9.79], [-7.226, 5.285, 9.79], [-11.686, 4.427, 9.79], [-14.494, -5.015, 9.79], [-18.954, -5.873, 9.79], [-1.94, 1.852, 9.79], [-6.4, 0.994, 9.79], [-10.86, 0.135, 9.79], [-15.32, -0.723, 9.79], [-6.515, 0.972, 6.902], [-10.975, 0.113, 6.902], [-15.435, -0.745, 6.902], [-19.895, -1.604, 6.902], [-2.881, 6.121, 6.902], [-7.341, 5.263, 6.902], [-11.801, 4.405, 6.902], [-14.609, -5.037, 6.902], [-19.069, -5.895, 6.902], [-2.055, 1.83, 6.902], [-21.401, -4.119, 7.153], [-4.387, 3.606, 7.153], [-8.847, 2.748, 7.153], [-13.307, 1.89, 7.153], [-17.767, 1.031, 7.153], [-22.226, 0.173, 7.153], [-3.561, -0.685, 7.153], [-8.021, -1.544, 7.153], [-12.481, -2.402, 7.153], [-16.941, -3.26, 7.153]]}}, {"contact_thickness": "10 planes", "contact_strains": [0.0099, 0.0024], "area_A2": 198.49, "weight": 0.5, "values": {"electron_barrier_eV": 0.696, "hole_barrier_eV": 1.109, "work_function_of_slab_underside_eV": 4.338, "vacuum_level_change_on_adding_sheet_eV": 0.182, "rigid_work_of_separation_J_per_m2": 0.373, "spacing_between_outer_planes_A": 3.446}, "largest_force_eV_per_A": 0.011, "structure_from_learned_potential": {"cell_A": [[-1.652, 8.583, 0.0], [-21.474, -8.583, 0.0], [0.0, 0.0, 33.078]], "symbols": ["Mo", "Se", "Se", "Mo", "Se", "Se", "Mo", "Se", "Se", "Mo", "Se", "Se", "Mo", "Se", "Se", "Mo", "Se", "Se", "Mo", "Se", "Se", "Mo", "Se", "Se", "Mo", "Se", "Se", "Mo", "Se", "Se", "Mo", "Se", "Se", "Mo", "Se", "Se", "Mo", "Se", "Se", "Mo", "Se", "Se", "Mo", "Se", "Se", "Mo", "Se", "Se", "Mo", "Se", "Se", "Mo", "Se", "Se", "Mo", "Se", "Se", "Mo", "Se", "Se", "Mo", "Se", "Se", "Sb", "Sb", "Sb", "Sb", "Sb", "Sb", "Sb", "Sb", "Sb", "Sb", "Sb", "Sb", "Sb", "Sb", "Sb", "Sb", "Sb", "Sb", "Sb", "Sb", "Sb", "Sb", "Sb", "Sb", "Sb", "Sb", "Sb", "Sb", "Sb", "Sb", "Sb", "Sb", "Sb", "Sb", "Sb", "Sb", "Sb", "Sb", "Sb", "Sb", "Sb", "Sb", "Sb", "Sb", "Sb", "Sb", "Sb", "Sb", "Sb", "Sb", "Sb", "Sb", "Sb", "Sb", "Sb", "Sb", "Sb", "Sb", "Sb", "Sb", "Sb", "Sb", "Sb", "Sb", "Sb", "Sb", "Sb", "Sb", "Sb", "Sb", "Sb", "Sb", "Sb", "Sb", "Sb", "Sb", "Sb", "Sb", "Sb", "Sb", "Sb", "Sb", "Sb", "Sb", "Sb", "Sb", "Sb", "Sb", "Sb", "Sb", "Sb", "Sb", "Sb", "Sb", "Sb", "Sb", "Sb", "Sb", "Sb", "Sb"], "positions_A": [[-29.322, -3.159, 24.346], [-29.314, -1.255, 26.002], [-29.324, -1.254, 22.688], [-30.969, -0.299, 24.352], [-30.963, 1.608, 26.004], [-30.983, 1.608, 22.696], [-26.008, -3.168, 24.343], [-26.018, -1.263, 26.0], [-26.0, -1.257, 22.691], [-27.666, -0.305, 24.34], [-27.669, 1.599, 25.998], [-27.658, 1.602, 22.686], [-29.316, 2.555, 24.34], [-29.317, 4.464, 25.995], [-29.318, 4.469, 22.692], [-24.356, -0.311, 24.357], [-24.372, 1.595, 26.016], [-24.341, 1.604, 22.71], [-26.013, 2.554, 24.35], [-26.023, 4.456, 26.009], [-25.998, 4.46, 22.695], [-21.055, -0.31, 24.394], [-21.071, 1.594, 26.054], [-21.039, 1.597, 22.74], [-22.704, 2.552, 24.381], [-22.722, 4.456, 26.042], [-22.683, 4.463, 22.73], [-24.358, 5.409, 24.369], [-24.374, 7.314, 26.028], [-24.337, 7.318, 22.717], [-17.752, -0.302, 24.42], [-17.757, 1.604, 26.078], [-17.747, 1.606, 22.766], [-19.406, 2.552, 24.415], [-19.413, 4.46, 26.073], [-19.396, 4.46, 22.765], [-21.055, 5.415, 24.408], [-21.067, 7.322, 26.064], [-21.04, 7.323, 22.755], [-16.105, 2.563, 24.424], [-16.097, 4.472, 26.076], [-16.109, 4.468, 22.767], [-17.756, 5.42, 24.424], [-17.754, 7.329, 26.077], [-17.758, 7.322, 22.764], [-12.803, 2.565, 24.396], [-12.788, 4.474, 26.048], [-12.822, 4.471, 22.737], [-14.455, 5.429, 24.408], [-14.441, 7.337, 26.061], [-14.465, 7.333, 22.746], [-16.106, 8.282, 24.414], [-16.094, 10.194, 26.068], [-16.119, 10.19, 22.759], [-9.501, 2.566, 24.36], [-9.486, 4.471, 26.016], [-9.509, 4.472, 22.701], [-11.15, 5.423, 24.372], [-11.137, 7.334, 26.024], [-11.168, 7.332, 22.72], [-12.806, 8.291, 24.386], [-12.788, 10.199, 26.037], [-12.82, 10.196, 22.723], [0.165, 0.042, 19.223], [-4.291, -0.826, 19.222], [-8.741, -1.69, 19.223], [-13.209, -2.55, 19.227], [-17.67, -3.384, 19.222], [-0.667, 4.32, 19.223], [-5.115, 3.463, 19.224], [-9.57, 2.603, 19.226], [-14.022, 1.755, 19.216], [-18.507, 0.883, 19.225], [-14.67, -5.056, 19.185], [-19.132, -5.894, 19.189], [-2.13, 1.816, 19.183], [-6.576, 0.958, 19.19], [-11.033, 0.098, 19.182], [-15.489, -0.75, 19.184], [-19.972, -1.62, 19.188], [-2.947, 6.116, 19.191], [-7.405, 5.251, 19.178], [-11.858, 4.387, 19.187], [-3.273, 6.046, 16.26], [-7.733, 5.188, 16.26], [-12.193, 4.329, 16.26], [-15.001, -5.112, 16.26], [-19.461, -5.97, 16.26], [-2.447, 1.754, 16.26], [-6.907, 0.896, 16.26], [-11.367, 0.038, 16.26], [-15.827, -0.821, 16.26], [-20.287, -1.679, 16.26], [-18.158, 0.956, 16.268], [-22.618, 0.098, 16.268], [-3.953, -0.761, 16.268], [-8.413, -1.619, 16.268], [-12.873, -2.477, 16.268], [-17.333, -3.336, 16.268], [-21.793, -4.194, 16.268], [-4.779, 3.531, 16.268], [-9.239, 2.673, 16.268], [-13.699, 1.814, 16.268], [-4.894, 3.509, 13.144], [-9.354, 2.65, 13.144], [-13.814, 1.792, 13.144], [-18.274, 0.934, 13.144], [-22.734, 0.075, 13.144], [-4.068, -0.783, 13.144], [-8.528, -1.641, 13.144], [-12.988, -2.5, 13.144], [-17.448, -3.358, 13.144], [-21.908, -4.216, 13.144], [-19.78, -1.581, 13.091], [-2.766, 6.144, 13.091], [-7.226, 5.285, 13.091], [-11.686, 4.427, 13.091], [-14.494, -5.015, 13.091], [-18.954, -5.873, 13.091], [-1.94, 1.852, 13.091], [-6.4, 0.994, 13.091], [-10.86, 0.135, 13.091], [-15.32, -0.723, 13.091], [-6.515, 0.972, 9.95], [-10.975, 0.113, 9.95], [-15.435, -0.745, 9.95], [-19.895, -1.604, 9.95], [-2.881, 6.121, 9.95], [-7.341, 5.263, 9.95], [-11.801, 4.405, 9.95], [-14.609, -5.037, 9.95], [-19.069, -5.895, 9.95], [-2.055, 1.83, 9.95], [-21.401, -4.119, 9.95], [-4.387, 3.606, 9.95], [-8.847, 2.748, 9.95], [-13.307, 1.89, 9.95], [-17.767, 1.031, 9.95], [-22.226, 0.173, 9.95], [-3.561, -0.685, 9.95], [-8.021, -1.544, 9.95], [-12.481, -2.402, 9.95], [-16.941, -3.26, 9.95], [-8.136, -1.566, 7.037], [-12.596, -2.424, 7.037], [-17.056, -3.282, 7.037], [-21.516, -4.141, 7.037], [-4.502, 3.584, 7.037], [-8.962, 2.726, 7.037], [-13.422, 1.868, 7.037], [-17.882, 1.009, 7.037], [-22.342, 0.151, 7.037], [-3.676, -0.708, 7.037], [-1.548, 1.927, 7.0], [-6.008, 1.069, 7.0], [-10.468, 0.211, 7.0], [-14.928, -0.648, 7.0], [-19.388, -1.506, 7.0], [-2.374, 6.219, 7.0], [-6.834, 5.361, 7.0], [-11.294, 4.502, 7.0], [-14.102, -4.939, 7.0], [-18.562, -5.798, 7.0]]}, "structure_after_dft": {"cell_A": [[-1.652, 8.583, 0.0], [-21.474, -8.583, 0.0], [0.0, 0.0, 33.078]], "symbols": ["Mo", "Se", "Se", "Mo", "Se", "Se", "Mo", "Se", "Se", "Mo", "Se", "Se", "Mo", "Se", "Se", "Mo", "Se", "Se", "Mo", "Se", "Se", "Mo", "Se", "Se", "Mo", "Se", "Se", "Mo", "Se", "Se", "Mo", "Se", "Se", "Mo", "Se", "Se", "Mo", "Se", "Se", "Mo", "Se", "Se", "Mo", "Se", "Se", "Mo", "Se", "Se", "Mo", "Se", "Se", "Mo", "Se", "Se", "Mo", "Se", "Se", "Mo", "Se", "Se", "Mo", "Se", "Se", "Sb", "Sb", "Sb", "Sb", "Sb", "Sb", "Sb", "Sb", "Sb", "Sb", "Sb", "Sb", "Sb", "Sb", "Sb", "Sb", "Sb", "Sb", "Sb", "Sb", "Sb", "Sb", "Sb", "Sb", "Sb", "Sb", "Sb", "Sb", "Sb", "Sb", "Sb", "Sb", "Sb", "Sb", "Sb", "Sb", "Sb", "Sb", "Sb", "Sb", "Sb", "Sb", "Sb", "Sb", "Sb", "Sb", "Sb", "Sb", "Sb", "Sb", "Sb", "Sb", "Sb", "Sb", "Sb", "Sb", "Sb", "Sb", "Sb", "Sb", "Sb", "Sb", "Sb", "Sb", "Sb", "Sb", "Sb", "Sb", "Sb", "Sb", "Sb", "Sb", "Sb", "Sb", "Sb", "Sb", "Sb", "Sb", "Sb", "Sb", "Sb", "Sb", "Sb", "Sb", "Sb", "Sb", "Sb", "Sb", "Sb", "Sb", "Sb", "Sb", "Sb", "Sb", "Sb", "Sb", "Sb", "Sb", "Sb", "Sb"], "positions_A": [[-29.32, -3.159, 24.286], [-29.309, -1.252, 25.94], [-29.328, -1.254, 22.618], [-30.97, -0.296, 24.294], [-30.955, 1.613, 25.946], [-30.99, 1.611, 22.63], [-26.007, -3.168, 24.282], [-26.023, -1.265, 25.941], [-25.992, -1.256, 22.624], [-27.663, -0.306, 24.274], [-27.671, 1.596, 25.936], [-27.654, 1.602, 22.613], [-29.314, 2.556, 24.274], [-29.314, 4.463, 25.934], [-29.318, 4.47, 22.627], [-24.352, -0.312, 24.308], [-24.379, 1.591, 25.971], [-24.328, 1.604, 22.663], [-26.01, 2.549, 24.294], [-26.03, 4.452, 25.956], [-25.99, 4.458, 22.635], [-21.054, -0.313, 24.368], [-21.078, 1.592, 26.03], [-21.031, 1.594, 22.711], [-22.701, 2.552, 24.347], [-22.73, 4.454, 26.01], [-22.672, 4.465, 22.693], [-24.356, 5.406, 24.325], [-24.383, 7.308, 25.991], [-24.326, 7.317, 22.673], [-17.75, -0.298, 24.408], [-17.757, 1.609, 26.067], [-17.743, 1.61, 22.747], [-19.405, 2.552, 24.398], [-19.416, 4.459, 26.06], [-19.39, 4.461, 22.747], [-21.051, 5.416, 24.388], [-21.07, 7.323, 26.047], [-21.03, 7.326, 22.735], [-16.103, 2.568, 24.414], [-16.09, 4.48, 26.066], [-16.112, 4.473, 22.75], [-17.755, 5.421, 24.414], [-17.751, 7.333, 26.067], [-17.759, 7.323, 22.75], [-12.803, 2.57, 24.371], [-12.776, 4.484, 26.019], [-12.833, 4.472, 22.703], [-14.453, 5.435, 24.387], [-14.431, 7.345, 26.04], [-14.473, 7.337, 22.716], [-16.105, 8.286, 24.399], [-16.086, 10.2, 26.054], [-16.124, 10.192, 22.745], [-9.499, 2.57, 24.31], [-9.478, 4.477, 25.964], [-9.517, 4.474, 22.639], [-11.149, 5.427, 24.328], [-11.124, 7.34, 25.98], [-11.179, 7.334, 22.674], [-12.804, 8.295, 24.354], [-12.775, 10.208, 26.003], [-12.831, 10.198, 22.683], [0.152, 0.047, 19.243], [-4.298, -0.829, 19.237], [-8.74, -1.693, 19.231], [-13.215, -2.559, 19.248], [-17.679, -3.381, 19.235], [-0.681, 4.326, 19.238], [-5.123, 3.462, 19.24], [-9.571, 2.593, 19.245], [-14.026, 1.754, 19.228], [-18.52, 0.885, 19.244], [-14.655, -5.059, 19.199], [-19.115, -5.887, 19.203], [-2.12, 1.824, 19.19], [-6.554, 0.96, 19.199], [-11.009, 0.093, 19.2], [-15.465, -0.749, 19.198], [-19.961, -1.616, 19.194], [-2.932, 6.125, 19.204], [-7.386, 5.254, 19.193], [-11.826, 4.389, 19.196], [-3.273, 6.046, 16.288], [-7.733, 5.188, 16.288], [-12.193, 4.329, 16.288], [-15.001, -5.112, 16.288], [-19.461, -5.97, 16.288], [-2.447, 1.754, 16.288], [-6.907, 0.896, 16.288], [-11.367, 0.038, 16.288], [-15.827, -0.821, 16.288], [-20.287, -1.679, 16.288], [-18.158, 0.956, 16.298], [-22.618, 0.098, 16.298], [-3.953, -0.761, 16.298], [-8.413, -1.619, 16.298], [-12.873, -2.477, 16.298], [-17.333, -3.336, 16.298], [-21.793, -4.194, 16.298], [-4.779, 3.531, 16.298], [-9.239, 2.673, 16.298], [-13.699, 1.814, 16.298], [-4.894, 3.509, 13.166], [-9.354, 2.65, 13.166], [-13.814, 1.792, 13.166], [-18.274, 0.934, 13.166], [-22.734, 0.075, 13.166], [-4.068, -0.783, 13.166], [-8.528, -1.641, 13.166], [-12.988, -2.5, 13.166], [-17.448, -3.358, 13.166], [-21.908, -4.216, 13.166], [-19.78, -1.581, 13.098], [-2.766, 6.144, 13.098], [-7.226, 5.285, 13.098], [-11.686, 4.427, 13.098], [-14.494, -5.015, 13.098], [-18.954, -5.873, 13.098], [-1.94, 1.852, 13.098], [-6.4, 0.994, 13.098], [-10.86, 0.135, 13.098], [-15.32, -0.723, 13.098], [-6.515, 0.972, 9.974], [-10.975, 0.113, 9.974], [-15.435, -0.745, 9.974], [-19.895, -1.604, 9.974], [-2.881, 6.121, 9.974], [-7.341, 5.263, 9.974], [-11.801, 4.405, 9.974], [-14.609, -5.037, 9.974], [-19.069, -5.895, 9.974], [-2.055, 1.83, 9.974], [-21.401, -4.119, 9.987], [-4.387, 3.606, 9.987], [-8.847, 2.748, 9.987], [-13.307, 1.89, 9.987], [-17.767, 1.031, 9.987], [-22.226, 0.173, 9.987], [-3.561, -0.685, 9.987], [-8.021, -1.544, 9.987], [-12.481, -2.402, 9.987], [-16.941, -3.26, 9.987], [-8.136, -1.566, 7.081], [-12.596, -2.424, 7.081], [-17.056, -3.282, 7.081], [-21.516, -4.141, 7.081], [-4.502, 3.584, 7.081], [-8.962, 2.726, 7.081], [-13.422, 1.868, 7.081], [-17.882, 1.009, 7.081], [-22.342, 0.151, 7.081], [-3.676, -0.708, 7.081], [-1.548, 1.927, 7.03], [-6.008, 1.069, 7.03], [-10.468, 0.211, 7.03], [-14.928, -0.648, 7.03], [-19.388, -1.506, 7.03], [-2.374, 6.219, 7.03], [-6.834, 5.361, 7.03], [-11.294, 4.502, 7.03], [-14.102, -4.939, 7.03], [-18.562, -5.798, 7.03]]}}], "run_times": ["starting structure from the learned potential PET-MAD, 2 runs (143 to 163 atoms): 65 to 70 s each on 16 vCPUs (AMD EPYC, Intel Xeon).", "r²SCAN+rVV10 relaxation in our DFT code, 2 runs (143 to 163 atoms): 1,494 to 3,546 s each on 60 vCPUs (AMD EPYC).", "r²SCAN+rVV10 single point in our DFT code, 2 runs (143 to 163 atoms): 283 to 304 s each on 60 vCPUs (AMD EPYC).", "r²SCAN+rVV10 single points on the whole and its two parts in our DFT code (143 atoms): 390 s on 60 vCPUs (AMD EPYC).", "r²SCAN+rVV10 single points on the whole and its two parts in our DFT code (163 atoms): 306 s on 60 vCPUs (AMD EPYC)."]}